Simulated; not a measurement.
{"formula": "Rb2Na3ReO6", "space_group": "C2/m", "property": "point defect", "of": {"defect": "Ba on Rb's site"}, "method": {"name": "DD-RSH-CAM supercell at one k-point, with the atoms held where r²SCAN left them after a search in PBEsol, and corrected for its size", "program": "VASP 6.6.1, with our DFT code for the band gap and the permittivities, and pydefect 0.10.1 for the correction", "known_error": "Seventeen donors' levels were 0.19 eV from measured ones on average, but the six deeper than 0.1 eV were 0.4 off and the worst 1.7."}, "notes": ["Charges from +1 to −1 were calculated, in a supercell of 48 atoms whose images lie 9.6 Å apart. There, at one mean-value k-point, away from Γ, VASP relaxed ten defect structures with PBEsol, and then, with r²SCAN, the best at each charge that the defect held. A relaxation stops, often at its first step in the second functional, once it is predicted to gain under 4 meV more in the first or 8 meV in the second, and that gain is counted. One that runs out of steps may have up to 50 meV left. The size correction (after Kumagai and Oba) uses a static permittivity of 10.0 to 17.6 by axis.", "Only the nearest neighbours are listed, so longer bonds may be left out.", "The remaining notes are on the crystal's structure and ground state.", "The gap in r²SCAN is typically 20 to 30% too narrow, by our tests."], "caution": "Some of these results are doubtful; see the notes after them.", "structure": {"cell": {"a": 5.78, "b": 10.392, "c": 6.466, "beta": 115.15}, "sites": [["Rb", "4g", 0, 0.3251, 0], ["Na", "2a", 0, 0, 0], ["Na", "4h", 0, 0.1659, 0.5], ["Re", "2d", 0, 0.5, 0.5], ["O", "4i", 0.3033, 0, 0.6673], ["O", "8j", 0.2179, 0.371, 0.6952]], "relaxed_in": "r²SCAN", "starting_structure": "a calculated one from the Open Quantum Materials Database"}, "values": {"host_band_gap_eV": 5.22, "stable_charges": [1, 0], "further_charges_may_be_stable": true, "transition_levels": [{"charges": "+1/0", "above_valence_band_eV": 3.71, "below_conduction_band_eV": 1.52}]}, "ground_state": {"method": "r²SCAN", "program": "our DFT code", "energy_above_hull_meV_per_atom": 43, "magnetic_order": "none"}, "notes_on_the_results": {"notes": ["VASP then ran DD-RSH-CAM on two of the defect's structures and on the perfect cell, with the atoms held. Those are the states that were stable in r²SCAN or might become so, and the hybrid hasn't tested any other charge. The valence-band top is the perfect cell's highest level, moved by r²SCAN's step from its k-point to the true top, and the gap of 5.2 eV is DD-RSH-CAM's by our DFT code. These values leave out spin–orbit coupling, which narrows the ground state's gap by 0.05 eV. DD-RSH-CAM's share of exact exchange falls from 100% at short range to 29% at long range, which is the inverse of the crystal's electronic permittivity, and is half way between at 0.4 Å. Where a band edge is made of d levels whose shell isn't full, DD-RSH-CAM's gap can be far too wide: by 1 to 3 eV in the monoxides from MnO to NiO (Liu et al., 2020, J. Phys.: Condens. Matter 32, 015502). In our tests it is 0.7 eV too wide in TiO₂, whose shell is empty, and in LiCoO₂, whose cobalt has no moment, it is 6.5 eV where HSE06 gives 4.2.", "As the Fermi level rises through the gap, the defect's charge goes from +1 to 0. (+1/0) lies 3.71 eV above the valence-band top and 1.52 eV below the conduction-band bottom. No negative state was found to be stable in the gap (but no starting structure put a second electron into the first one's distortion).", "Counting from the valence-band top, the study from r²SCAN's energies, in HSE06's gap of 3.5 eV, has (+1/0) at 2.56 eV. That puts (+1/0) 0.98 eV below HSE06's conduction-band bottom. That study's energy at a charge of 0 isn't plain r²SCAN's, whose self-interaction tends to spread a carrier. The trapped electron's energy is taken from its orbital, as calculated in the same structure without that carrier.", "At a charge of +1, it has 6 O at 2.59 to 2.70 Å, where Rb had 6 O at 2.67 to 2.82 Å. At a charge of 0, with one unpaired electron and 77% of the atoms' spin on one Re, it has 6 O at 2.56 to 2.74 Å, where Rb had 6 O at 2.67 to 2.82 Å.", "At a charge of 0, DD-RSH-CAM leaves a force of 0.7 eV/Å, net of any in the perfect cell, on an atom, so that state might gain up to some tenths of an eV by relaxing. With self-interaction taken out, the study in r²SCAN traps an electron 0.98 eV from the conduction-band bottom, at a charge of 0. Methods can differ by half an eV or more on such a carrier, even on one structure.", "At a charge of −1 the extra electrons spread widely from each of the search's usual starting structures that settled in PBEsol, whose conduction band lies too low. A DX centre isn't ruled out."]}, "run_times": {"this_property": ["Our DFT code, r²SCAN DFPT permittivity and Born charges with their ground state (12 atoms, 100 k-points, further k-points of its own for the field's response): 48 s on 16 vCPUs (Intel Xeon).", "Our DFT code, RPA@r²SCAN dielectric matrix at one q-point with its ground state (12 atoms, 3 k-points, 733 empty bands, 150 eV screening cutoff): 29 s on 16 vCPUs (Intel Xeon).", "Our DFT code, DD-RSH-CAM single point (12 atoms, 4×4×4 k-mesh): 57 s on 16 vCPUs (Intel Xeon).", "Our DFT code, r²SCAN single point (12 atoms, 4×4×4 k-mesh): 11 s on 4 vCPUs (Intel Xeon).", "Our DFT code, HSE06 single point (12 atoms, 4×4×4 k-mesh): 22 s on 16 vCPUs (AMD EPYC).", "Our DFT code, r²SCAN single point with band energies (12 atoms, 5×5×5 k-mesh, bands at 4 k-points): 13 s on 4 vCPUs (Intel Xeon).", "Our DFT code, r²SCAN DFPT Γ-point phonons, permittivity and Born charges with their ground state (12 atoms, 100 k-points, further k-points of its own for the field's response): 41 s on 16 vCPUs (Intel Xeon).", "pydefect, finite-size charge corrections, 14 runs: 2 to 3 s each on 4 vCPUs, summing to 32 s.", "Its runs, timed or not, include those on the perfect crystal, and the semilocal search for the defect's structures."]}}